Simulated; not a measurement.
{"formula": "LaOBr", "space_group": "P4/nmm", "property": "relaxed structure and ground state", "method": {"name": "r²SCAN+D4", "program": "dft", "in_general": "The crystal is relaxed with density functional theory in a plane-wave PAW code, using r²SCAN+D4, with spin. That is r²SCAN, a meta-GGA functional, with the D4 correction for dispersion forces. DFT starts from a learned potential's guess (PET-MAD or PET-OMat) where that lies near the starting structure, and from the starting structure too where the guess goes far. A few collinear magnetic orders are tried wherever a moment survives, and the relaxation keeps the starting symmetry unless such an order lowers it. All this is at 0 K, for perfectly ordered crystals, without zero-point energy, spin–orbit coupling or a Hubbard U. D4 adds an attraction between pairs of atoms, whose strength goes by their elements, their numbers of neighbours and their estimated charges, and a term for triples. For many elements the pairs' strength can change abruptly with the number of neighbours, which put steps of up to 40 meV per atom in the energies of their measured crystals as we scaled the cells. Such steps turned up with Be, Na, Mg, K, Ca, Cr, Mn, Fe, Co, Ni, Rb, Sr, Tc, Ru, Pd, In, Sn, Cs, Ba, Eu, Re, Os, Tl and Pb, though seldom with some of them. Smaller ones, of up to about 7 meV per atom, also turned up with some of the other elements, most often Mo and W."}, "structure": {"origin_choice": 2, "cell": {"a": 4.143, "c": 7.494}, "sites": [["La", "2c", 0.25, 0.25, 0.1597], ["O", "2a", 0.75, 0.25, 0], ["Br", "2c", 0.25, 0.25, 0.6391]], "relaxed_in": "r²SCAN+D4", "starting_structure": "a measured one from the Crystallography Open Database", "before_relaxation": {"space_group": "P4/nmm", "origin_choice": 2, "cell": {"a": 4.159, "c": 7.392}, "sites": [["La", "2c", 0.25, 0.25, 0.1622], ["O", "2a", 0.75, 0.25, 0], ["Br", "2c", 0.25, 0.25, 0.6349]]}}, "values": {"volume_Å3_per_atom": 21.43, "density_g_per_cm3": 6.06, "formation_energy_eV_per_atom": -3.333, "band_gap_eV": 4.25, "least_direct_gap_eV": 4.25, "magnetic_order": "none"}, "measured": ["Measured at an unlisted temperature: a = 4.159 Å and c = 7.392 Å (Haeuseler and Jung, Materials Research Bulletin 21, 1291, 1986; COD 1530049). The relaxed volume is 0.6% larger. In the measured cell, the relaxed fractional coordinates put every atom within 0.04 Å of its measured place."], "notes_on_the_results": {"notes": ["Relaxed LaOBr: space group P4/nmm, 6 atoms in the primitive cell, 21.43 Å³ per atom, 6.06 g/cm³", "Neighbours: La has 4 O at 2.39 Å and 5 Br (4 at 3.29 and 1 at 3.59 Å) [1 more Br at 3.90 Å]. O has 4 La at 2.39 Å. Br has 5 La (4 at 3.29 and 1 at 3.59 Å). The shortest La–La distance is 3.78 Å.", "Formation energy: −3.333 eV per atom, from double hcp La (space group P6_3/mmc), O₂ molecules and solid Br₂ (space group Cmce).", "Magnetism: no moments survive from a start with parallel spins.", "Band gap (r²SCAN+D4): 4.25 eV, direct, at Γ."]}, "run_times": {"this_calculation": ["r²SCAN+D4 single point, 2 runs (6 atoms): 5 s (294 k-points) and 8 s (64 k-points, spin-polarised) on 4 vCPUs.", "r²SCAN+D4 relaxation (6 atoms, 64 k-points, 6 steps): 9 s on 4 vCPUs (Intel Xeon).", "r²SCAN+D4 single point with band energies, 2 runs (6 atoms, 64 k-points): 6 s (bands at 63 k-points) and 6 s (bands at 3 k-points) on 4 vCPUs.", "Together these used 2.3 vCPU-minutes."]}}